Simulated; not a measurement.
{"film": "amorphous Ga–Zn oxide (Ga:Zn = 2:1)", "defect": "one H in an oxygen vacancy", "method": "Plane-wave PAW DFT in VASP 6.6.1, with the potentials In_d, Ga_d_GW, Zn, O and H, at 450 eV, in a periodic amorphous cell of about 72 metal atoms, made self-consistent at the one k-point (¼, ¼, ¼). Each run begins with a rough one in PBEsol, which in a charged cell gives a BRMIX warning, as it starts from neutral atoms. Every run is a single point at a structure that r²SCAN relaxed in our DFT code, in a cell that a learned potential had quenched. A defect's structure is a minimum from a search about one site. It needn't be the lowest there, nor its charge the stable one. The cell has one defect for about 100 O, and a uniform background cancels any charge. Its O are matched to the perfect film's by the least movement, which also names any vacant site, and a distance from the defect is from the nearest of that site and its H. r²SCAN and LAK are meta-GGAs, and HSE06 is a screened hybrid. A quadrupole coupling, as NMR sees it, is C_Q = eQV_zz/h, where V_zz is the largest principal value in size of the electric field gradient at the nucleus, with the atoms at rest and no spin. η is that tensor's asymmetry, from 0 to 1, and near 1 the sign of C_Q means little. Q is 2.85783 for ²H, −25.58 for ¹⁷O, 772 for ¹¹⁵In, 107 for ⁷¹Ga and 122 for ⁶⁷Zn, in mb (Pyykkö, Mol. Phys. 116, 1328, 2018), the last good to 8%. The cores are frozen, so their polarisation is left out. The atoms described are any H, any hydroxyl's O, the nearest metal to any H on metal and, where electrons are trapped, the nearby metal or pair of metals whose spheres gain most s electrons in r²SCAN. Beside an H, those must also match the metals that hold the electrons in our DFT code. If that leaves no O or no metal, the most changed one is added, which is that within 4 Å whose 1s level the defect moves most, up or down. In, Ga and Zn count as bonded to O within 2.65, 2.35 and 2.5 Å, and to H within 2.45, 2.2 and 2.25, and H to O within 1.3.", "film's_making": "The film is modelled by 8 cubic, periodic and stoichiometric cells of 168 atoms, with no surface and no hydrogen of their own. A learned potential cooled each from a melt, at 10 K/ps from 1,900 to 700 K, at no pressure. r²SCAN relaxed the cells to zero pressure, though a cube keeps a shear stress of about 1 GPa, and aged them: it put a vacancy (neutral, and +2) or a proton at each O, or a hydride beside each metal atom, relaxed, undid that and relaxed again, and kept any form that was over 0.04 eV lower with no O–O or metal–metal bond. A wider search can still find lower ones. A sputtered or ALD film isn't made so, and its structure may differ.", "known_errors": "Against PySCF's r²SCAN with all electrons in 11 small molecules, the gradients at In, Ga and Zn were on average 10 to 12% too small with the usual potentials, and 2 to 4% with semicore ones, which free the next s and p shells. With either they were about 4% too small at O, and 3% too large at H. In four cells of amorphous InGaZnO₄, semicore potentials raised In's by 10%, Ga's by 9% and Zn's by 4%. No value here is corrected for that. In five defects' cells with the usual potentials, a cutoff of 600 eV or four k-points moved an element's in r²SCAN by under 1% on average. No larger cell was tried, and no second code has repeated a film.", "lab_check": "Against seven measured couplings of Zn, Ga and O in crystalline oxides and hydroxides, r²SCAN's median miss was 20%, which misses our bar of 15%, LAK's 20% and HSE06's 18%. r²SCAN's were 20 to 26% too small at three Ga, 43% at the one Zn, and up to 17% too large at three O. With semicore potentials, which we tried afterwards, its median miss was 18%. We found none at In or H, or in a film.", "series": "Quadrupole couplings: single H atoms in oxygen vacancies in amorphous Ga–Zn oxide (Ga:Zn = 2:1)", "cell": {"name": "cell 4, site 160", "atoms_with_no_defect": "Ga48 Zn24 O96", "side_Å": 12.8, "film's_density_g/cm³": 5.08}, "charge": "+1", "hydrogen_is": "H on metal", "metals_about_the_vacant_site_in_the_perfect_film": "Ga2Zn", "atoms_within_4_Å_of_the_defect_or_described_below,_by_their_numbers_in_this_cell,_xyz_in_Å": "the vacant site: -0.10 -0.27 -0.50; H 167: 0.00 0.00 0.00; Ga 38: 0.80 -1.06 0.83; Zn 52: -2.12 -0.62 -0.36; O 149: -0.67 0.30 -2.53; O 142: -0.25 2.62 -0.61; Ga 5: 0.29 1.79 -2.22; O 101: -2.00 -1.02 1.52; O 157: 0.16 -2.77 0.58; O 110: 2.59 -0.97 0.31; O 97: 0.70 -0.89 2.69; O 122: -2.77 1.08 -0.98; Ga 15: 1.05 2.86 0.83; O 79: -2.45 -2.29 -1.23; O 158: 2.11 1.32 -2.18; O 127: 0.67 2.02 2.41; Ga 23: -2.13 2.65 -0.28; Zn 53: -1.55 -2.92 1.53; O 115: 2.76 2.31 0.51; Ga 29: -0.36 -0.28 -4.20; Ga 33: -1.53 -2.98 -2.62; Ga 0: 1.52 0.60 3.35; Ga 28: 0.78 -3.97 -0.57; Zn 64: 3.31 -1.82 -1.32; O 90: -0.56 -2.12 -3.93", "nuclei": [{"nucleus": "²H of atom 167", "is": "an H on metal", "neighbours_(and_how_many_O_each_metal_has)": "Ga at 1.56 Å (3 O), Zn at 2.24 Å (3 O); nearest O at 2.64 and 2.70 Å", "C_Q_MHz": {"r²SCAN": 0.074, "LAK": 0.077, "HSE06": 0.074}, "η": {"r²SCAN": 0.15, "LAK": 0.15, "HSE06": 0.16}}, {"nucleus": "¹⁷O of atom 90", "is": "the most changed O within 4 Å", "neighbours_(and_how_many_O_each_metal_has)": "Ga at 1.84 Å (4 O), Ga at 1.84 Å (4 O), Ga at 1.87 Å (4 O)", "from_the_defect_Å": 3.92, "in_the_perfect_film": "Ga at 1.79 Å (4 O), Ga at 1.79 Å (4 O)", "moved_from_there_Å": 0.32, "in_the_perfect_film_in_r²SCAN": {"C_Q_MHz": 4.92, "η": 0.94}, "C_Q_MHz": {"r²SCAN": 5.74, "LAK": 5.29, "HSE06": 5.95}, "η": {"r²SCAN": 0.24, "LAK": 0.25, "HSE06": 0.24}}, {"nucleus": "⁷¹Ga of atom 38", "is": "the nearest metal to an H on metal", "neighbours": "O at 1.84, 1.87 and 1.87 Å; H at 1.56 Å; nearest metal Zn at 3.08 Å", "from_the_defect_Å": 1.56, "in_the_perfect_film": "O at 1.83, 1.84, 1.85 and 1.87 Å; nearest metal Zn at 3.08 Å", "moved_from_there_Å": 0.16, "in_the_perfect_film_in_r²SCAN": {"C_Q_MHz": 11.2, "η": 0.5}, "C_Q_MHz": {"r²SCAN": -19.6, "LAK": -19.3, "HSE06": -19.8}, "η": {"r²SCAN": 0.26, "LAK": 0.26, "HSE06": 0.27}}], "other_atoms_within_4_Å": {"columns": "the atom (and its neighbours), its distance from the defect in Å, C_Q in MHz in the perfect film in r²SCAN, the same here in r²SCAN, LAK and HSE06, and η here in r²SCAN", "rows": ["Zn 52 (3 O and 1 H, was 4 O) 2.06 17.1 39.5 40.4 39.9 0.14", "O 149 (Ga2) 2.19 4.45 4.71 4.31 4.94 0.67", "O 142 (Ga3) 2.70 4.88 6.30 6.00 6.46 0.16", "Ga 5 (4 O) 2.71 -23.5 -13.4 -13.3 -14.0 0.86", "O 101 (GaZn2) 2.72 5.20 5.45 5.15 5.57 0.65", "O 157 (Ga2Zn) 2.73 5.45 5.43 5.02 5.63 0.56", "O 110 (Ga2Zn) 2.78 5.22 5.51 5.16 5.71 0.65", "O 97 (Ga3) 2.92 6.18 5.98 5.59 6.21 0.16", "O 122 (Ga2Zn) 3.04 6.25 6.61 6.25 6.78 0.30", "Ga 15 (4 O) 3.16 17.2 -17.6 -17.6 -18.3 0.93", "O 79 (GaZn2) 3.18 5.44 5.88 5.56 6.02 0.38", "O 158 (Ga3) 3.20 5.99 5.14 4.83 5.29 0.33", "O 127 (Ga2Zn) 3.22 5.24 4.22 3.89 4.40 0.71", "Ga 23 (4 O) 3.41 9.9 -11.4 -11.4 -11.8 0.56", "Zn 53 (4 O) 3.63 8.8 8.2 8.5 8.6 0.24", "O 115 (Ga2Zn) 3.64 6.06 6.09 5.63 6.28 0.45", "Ga 29 (4 O) 3.71 18.2 -15.2 -15.3 -16.1 0.89", "Ga 33 (4 O) 3.72 -31.1 24.0 23.9 24.8 0.74", "Ga 0 (4 O) 3.73 18.1 20.3 20.4 20.9 0.12", "Ga 28 (4 O) 3.81 11.6 -12.4 -12.4 -12.9 0.55", "Zn 64 (4 O) 3.84 29.8 27.8 28.2 28.2 0.67"]}, "run_times": ["r²SCAN ground state, with core levels and field gradients, in VASP, 2 runs (168 atoms): 587 to 762 s each on 16 vCPUs (AMD EPYC, Intel Xeon).", "LAK ground state, with core levels and field gradients, in VASP (168 atoms): 724 s on 16 vCPUs (AMD EPYC).", "HSE06 ground state, with core levels and field gradients, in VASP (168 atoms): 2,919 s on 16 vCPUs (AMD EPYC)."]}